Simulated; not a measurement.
{"formula": "HoRh2", "space_group": "Fd-3m", "property": "relaxed structure and ground state", "method": {"name": "r²SCAN", "program": "VASP 6.6.1", "in_general": "The crystal is relaxed with density functional theory in VASP, a plane-wave PAW code, using r²SCAN, a meta-GGA functional, with spin. DFT starts from a learned potential's guess (PET-MAD or PET-OMat) where that lies near the starting structure, and from the starting structure too where the guess goes far. A few collinear magnetic orders are tried wherever a moment survives, and the relaxation keeps the starting symmetry unless such an order lowers it. All this is at 0 K, for perfectly ordered crystals, without zero-point energy, spin–orbit coupling, a Hubbard U or long-range dispersion forces. VASP gives the energies, forces and stresses, and our own optimiser moves the atoms and the cell, with the stress corrected for the finite cutoff.", "caveats": ["Holding 4f in the core leaves false steps in formation energy. Beyond La's own error against measurement, our sesquioxides in plain r²SCAN are bound too weakly by 0.4 eV for each Pr, 0.2 for Nd and 0.1 for Sm, Gd or Lu, and too strongly by 0.1 for Tb to Er and 0.25 for Tm.", "The steps are smaller in halides and alloys. The energy above competing phases mostly cancels these steps. A frozen 4f shell overstates the lanthanides' contraction. In our r²SCAN tests against measured cells, insulators' volumes were typically 2% too large with Pr or Nd and 1 to 2% too small with Dy to Tm, against 0.5% too large with Y, La or Lu.", "Our PAW files hold the 4f electrons of Ho in the core, as those of a trivalent ion, so its 4f moments and levels are left out unless a method treats that shell by name."]}, "notes": ["Ho is calculated as trivalent, with its 4f electrons held in the core, so their moment and levels are left out.", "Holding 4f in the core leaves false steps in formation energy. Beyond La's own error against measurement, our sesquioxides in plain r²SCAN are bound too weakly by 0.4 eV for each Pr, 0.2 for Nd and 0.1 for Sm, Gd or Lu, and too strongly by 0.1 for Tb to Er and 0.25 for Tm. The steps are smaller in halides and alloys. The energy above competing phases mostly cancels these steps. A frozen 4f shell overstates the lanthanides' contraction. In our r²SCAN tests against measured cells, insulators' volumes were typically 2% too large with Pr or Nd and 1 to 2% too small with Dy to Tm, against 0.5% too large with Y, La or Lu."], "values": {"volume_Å3_per_atom": 17.33, "density_g_per_cm3": 11.84, "band_gap_eV": 0.0, "magnetic_order_without_4f_moments": "none"}, "structure": {"origin_choice": 2, "cell": {"a": 7.464}, "sites": [["Ho", "8a", 0.125, 0.125, 0.125], ["Rh", "16d", 0.5, 0.5, 0.5]], "relaxed_in": "r²SCAN", "starting_structure": "a measured one from the Crystallography Open Database", "before_relaxation": {"space_group": "Fd-3m", "origin_choice": 2, "cell": {"a": 7.425}, "sites": [["Ho", "8a", 0.125, 0.125, 0.125], ["Rh", "16d", 0.5, 0.5, 0.5]]}}, "measured": ["Measured at an unlisted temperature: a = 7.425 Å (Loebich and Raub, Journal of the Less-Common Metals 46, 1, 1976; COD 1522391). The relaxed volume is 1.6% larger."], "notes_on_the_results": {"notes": ["Relaxed HoRh₂: space group Fd-3m, 6 atoms in the primitive cell, 17.33 Å³ per atom, 11.84 g/cm³", "Neighbours: Ho has 12 Rh at 3.09 Å and 4 Ho at 3.23 Å. Rh has 6 Rh at 2.64 Å and 6 Ho at 3.09 Å [icosahedron].", "Formation energy: −0.814 eV per atom, from hcp Ho (space group P6_3/mmc; taken without spin, though weak 5d moments would lower it by about 20 meV per atom) and fcc Rh (space group Fm-3m).", "Magnetism: no moments. No lower state came from starting with parallel spins. Ho's 4f moment is left out, since its 4f electrons are held in the core.", "Band gap (r²SCAN): none, so it is a metal. The density of states at the Fermi level, averaged over about 0.1 eV, is 0.48 per eV per atom."]}, "run_times": {"this_calculation": ["VASP, r²SCAN single point, 4 runs (6 atoms): from 57 s (6×6×6 k-mesh, light settings) to 1.9 min (6×6×6 k-mesh, spin-polarised, light settings) on 4 vCPUs (Intel Xeon), summing to 5.7 min.", "The learned potential PET-OMat, finite-difference Hessian to precondition DFT's relaxation (6 atoms): 9 s on 4 vCPUs (AMD EPYC).", "VASP, r²SCAN relaxation (6 atoms, 6×6×6 k-mesh, 2 steps): 2.3 min on 4 vCPUs (Intel Xeon).", "VASP, r²SCAN single point with band energies (6 atoms, 432 k-points, bands at 45 k-points): 3.2 min on 4 vCPUs (Intel Xeon).", "Together these used 45 vCPU-minutes."]}}